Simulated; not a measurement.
{"formula": "Pt5InSi", "space_group": "P4/mmm", "property": "pair of antisites", "of": {"defect": "In and Pt on each other's sites", "charge": 0}, "method": {"name": "r²SCAN supercell, relaxed in a fixed cell", "program": "dft", "known_error": "It wasn't checked against measurement; in our tests larger cells changed it by up to 0.52 eV, and may change it by more where the two atoms aren't neighbours or leave their sites."}, "notes": ["Two nearby atoms of unlike elements, from among In, Pt and Si, were exchanged in a supercell of 56 atoms that repeats every 10.6 Å, and all atoms were relaxed in the fixed cell.", "An element's sites are numbered in the order in which the structure lists them.", "The values leave out spin–orbit coupling."], "values": {"energy_to_exchange_two_nearby_atoms_eV": 1.81}, "structure": {"cell": {"a": 3.96, "c": 7.093}, "sites": [["Pt", "1a", 0, 0, 0], ["Pt", "4i", 0, 0.5, 0.2969], ["In", "1c", 0.5, 0.5, 0], ["Si", "1b", 0, 0, 0.5]], "relaxed_in": "r²SCAN", "starting_structure": "a calculated one from the Materials Project"}, "ground_state": {"method": "r²SCAN", "program": "dft", "energy_above_hull_meV_per_atom": 0, "magnetic_order": "none"}, "notes_on_the_results": {"notes": ["The cheapest pair is In–Pt1 (2.80 Å), whose exchange takes 1.81 eV.", "The mean distance to the atoms that were nearest to each site goes from 2.86 to 2.82 Å with Pt on In's site (1 In and 11 Pt) and from 2.86 to 2.87 Å with In on Pt1's site (9 Pt and 3 In, which end at 2.73 to 3.02 Å).", "A learned potential (PET-OMat) gave DFT its first guesses, and found no other low minimum by pushing the atoms around this pair, leaving aside any in which it goes back. Also relaxed: In–Pt2 (2.89 Å), 0.15 eV higher. That comparison is only on the relaxation's coarser k-points. Further pairs were relaxed only with that potential, which puts In–Si (4.52 Å), Pt2–Si (2.45 Å) and Pt1–Si (3.55 Å) higher, though it can misrank them."]}, "run_times": {"this_property": ["The learned potential PET-OMat, relaxations of a supercell with an antisite pair (56 atoms, 5 defect positions): 34 s on 16 vCPUs (AMD EPYC).", "r²SCAN relaxation in a fixed cell, 3 runs (56 atoms, 16 k-points, 4 steps): 30 to 36 s each on 16 vCPUs (AMD EPYC), summing to 98 s.", "r²SCAN single point, 5 runs (56 atoms): from 46 s (16 k-points, spin-polarised) to 1.9 min (192 k-points) on 16 vCPUs (AMD EPYC), summing to 5.7 min.", "r²SCAN single point, 2 runs (7 atoms): 4 s (128 k-points) and 12 s (1,536 k-points) on 4 vCPUs (AMD EPYC).", "Together these used 2.1 vCPU-hours.", "Its runs, timed or not, include those on the perfect crystal."]}}